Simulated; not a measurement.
{"formula": "As2S3", "space_group": "P2_1/c", "property": "sound speeds, the Debye temperature, and rough estimates of the thermal conductivity", "method": {"name": "Christoffel's equation for sound, starting from the crystal as relaxed in BLYP", "program": "dft", "in_general": "The elastic constants, from strained cells in the ground state's own method, give the speeds and the Debye temperature. Cahill's model gives the conductivity of a glass, and Slack's formula a rough one for the crystal, with no scattering calculated and the anharmonicity guessed from Poisson's ratio. In our test on 51 measured crystals, with r²SCAN's elastic constants, Slack's was typically off by a factor of 2.6, either way. The ground state's own program gives the stresses. Our own scripts fit the elastic constants to them, and apply the published formulas."}, "caution": "Some of these results are doubtful; see the notes after them.", "values": {"longitudinal_sound_speed_of_a_polycrystal_in_km/s": null, "shear_sound_speed_of_a_polycrystal_in_km/s": null, "Debye_mean_of_the_sound_speeds_in_km/s": null, "highest_sound_speed_in_any_direction_in_km/s": null, "lowest_sound_speed_in_any_direction_in_km/s": null, "acoustic_impedance_of_a_polycrystal_in_MRayl": null, "Debye_temperature_from_the_elastic_constants_in_K": null, "least_lattice_thermal_conductivity_at_300_K_by_Cahill's_model_in_W/(m_K)": null, "lattice_thermal_conductivity_at_300_K_by_Slack's_formula_in_W/(m_K)": null}, "structure": {"cell": {"a": 5.085, "b": 17.922, "c": 12.521, "beta": 113.97}, "sites": [["As", "4e", -0.1591, 0.2937, 0.1], ["As", "4e", 0.1446, 0.2064, -0.0962], ["S", "4e", 0.2543, 0.7431, 0.2481], ["S", "4e", -0.0497, 0.1803, 0.038], ["S", "4e", 0.6221, 0.6802, 1.0342]], "relaxed_in": "BLYP", "starting_structure": "a measured one from the Crystallography Open Database"}, "notes_on_the_results": {"notes": ["Sound, from the elastic constants by the DFT code's BLYP: there are no speeds to give.", "Elastic constants in GPa (atoms relaxed under strains of about 1%, x along a and y in the plane of a and b): C₁₁ = 6.9, C₁₂ = 0.0, C₁₃ = 5.4, C₂₂ = 0.1, C₂₃ = 0.0, C₃₃ = 19.2, C₄₄ = 0.0, C₅₅ = 6.5, C₆₆ = 0.0, C₁₅ = 0.0, C₂₅ = 0.0, C₃₅ = 0.0, C₄₆ = 0.0.", "Hill's mean would give a bulk modulus of 2.1 GPa and a shear modulus of 1.3 GPa. Those may be far off, and don't count as results, since the strain ε₆ costs too little to tell whether the crystal is mechanically stable."], "on_the_method": {"caveats": ["Its layers, chains or molecules are all but unbound in this functional, so its volume probably depends on where the relaxation stopped."]}}, "run_times": {"this_calculation": ["BLYP relaxation in a fixed cell for the elastic constants, 9 runs (20 atoms, 20 k-points): from 6 s (1 step) to 62 s (13 steps) on 16 vCPUs (AMD EPYC), summing to 4.4 min."]}}